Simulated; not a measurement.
{"formula": "TlSbO3", "space_group": "P6_322", "property": "Mössbauer parameters", "of": {"nucleus": "121Sb"}, "method": {"name": "r²SCAN+rVV10", "program": "dft", "known_error": "In our tests its isomer shifts missed 16 measured ones by 0.5 mm/s on average, and its quadrupole couplings missed 83 measured ones of various elements, three of them Sb's, by 10% in the median."}, "notes": ["The parameters are for atoms at rest. Velocities are for the γ ray of 37.13 keV. The coupling is eQVzz, for the ground level's tabulated quadrupole moment Q of −543 mb (Stone, IAEA, INDC(NDS)-0833, 2021). A site's number counts its element's sites in the structure's order.", "The isomer shift is against InSb, from the density at the nucleus by a straight line that is fitted to the measured shifts of 16 sites. In our tests that line put InSb itself at +0.47 mm/s, and not at zero. How well it ranks similar crystals hasn't been tested.", "Spin–orbit coupling is left out, which can move the gradients at and beside Tl and Sb. In our tests it moved some heavy elements' by next to nothing, and Bi's in Bi₂Se₃ by over half.", "The remaining notes are on the crystal's structure and ground state.", "The gap in r²SCAN+rVV10 is typically 20 to 30% too narrow, by our tests."], "caution": "The crystal's structure or ground state is in some doubt; see the notes after the results.", "structure": {"cell": {"a": 5.323, "c": 14.025}, "sites": [["Tl", "4f", "1/3", "2/3", -0.0625], ["Sb", "2b", 0, 0, 0.25], ["Sb", "2c", "1/3", "2/3", 0.25], ["O", "12i", 0.0478, 0.3333, 0.171]], "relaxed_in": "r²SCAN+rVV10", "starting_structure": "a calculated one from the Materials Project"}, "values": {"sites": {"Sb1": {"isomer_shift_mm_per_s": 7.76, "quadrupole_coupling_mm_per_s": -1.88, "Vzz_1e21_V_per_m2": 4.29, "asymmetry": 0, "Vzz_axis": "along c"}, "Sb2": {"isomer_shift_mm_per_s": 7.73, "quadrupole_coupling_mm_per_s": -1.76, "Vzz_1e21_V_per_m2": 4.03, "asymmetry": 0, "Vzz_axis": "along c"}}, "mean_isomer_shift_mm_per_s": 7.75}, "ground_state": {"method": "r²SCAN+rVV10", "program": "dft", "energy_above_hull_meV_per_atom": 0, "magnetic_order": "none"}, "notes_on_the_results": {"notes": ["By Löwdin's projections, Sb1's valence shell holds 1.00 s and 1.77 p electrons, of which the p orbital along the axis of Vzz holds 0.58 electrons, and the two across it 0.59 each on average; Sb2's valence shell holds 1.00 s and 1.77 p electrons, of which the p orbital along the axis of Vzz holds 0.58 electrons, and the two across it 0.59 each on average. These counts move charge from anions to cations, so they compare only between sites with like neighbours, and to about 0.03 electron. In our tests an imbalance of under 0.2 electron followed the gradient poorly. In a few test crystals an s electron was worth about −19 mm/s of shift, and a p electron +1.", "The remaining notes are on the crystal's structure and ground state.", "The crystal's relaxation moved far from the starting structure."]}, "run_times": {"this_property": ["r²SCAN+rVV10 single point with electric field gradients (20 atoms, 147 k-points): 27 s on 4 vCPUs (AMD EPYC).", "r²SCAN+rVV10 single point (20 atoms, 147 k-points): 30 s on 4 vCPUs (AMD EPYC).", "Together these used 3.8 vCPU-minutes."]}}